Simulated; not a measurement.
{"formula": "LiGdAuAl", "space_group": "F-43m", "property": "magnetic ordering temperature, exchange couplings and magnons", "method": {"name": "r²SCAN linear response, with a classical Monte Carlo", "program": "The DFT code and UppASD 6.0.2", "known_error": "Our tests had too few crystals with such spins to give its error."}, "notes": ["The spins are turned slightly, with all the electrons free to relax, and the energy is mapped on E = −Σ J e·e over pairs of unit vectors, so a positive J favours parallel spins.", "The response is on a k-mesh of 125 points, with 172 empty bands and a smearing of 0.05 eV.", "The Curie–Weiss temperature is much rougher than an ordering temperature, and can have the wrong sign where couplings compete.", "A coupling's neighbours are the number of such pairs that an atom of its first site has, on average.", "With the same couplings, quantum spins S would have mean-field and Curie–Weiss temperatures (S + 1)/S times as large as these classical ones.", "The model leaves out the spins' dipolar energy, which matters where they order at a few kelvin.", "The values leave out spin–orbit coupling.", "The remaining notes are on the crystal's structure and ground state.", "In an intermetallic compound, boride, carbide or silicide of a transition metal, the gap in r²SCAN can be too wide as well as too narrow.", "r²SCAN can choose the wrong magnetic order, or give one to a crystal that really has none."], "caution": "Some of these results are doubtful; see the notes after them.", "values": {"neel_temperature_K": 7.4, "mean_field_temperature_K": 35, "curie_weiss_temperature_K": -162, "model_keeps_the_order": true, "magnon_bandwidth_meV": 3.9, "fastest_magnon_speed_km_per_s": 2.6, "mean_spins_with_what_they_induce_μB": {"Gd": 7.07}, "chief_couplings": [{"pair": "Gd–Gd", "distance_Å": 4.75, "neighbours": 12, "spins": "67% opposed", "J_meV": -2.82}, {"pair": "Gd–Gd", "distance_Å": 6.71, "neighbours": 6, "spins": "33% opposed", "J_meV": -1.46}, {"pair": "Gd–Gd", "distance_Å": 8.22, "neighbours": 24, "spins": "33% opposed", "J_meV": 0.05}]}, "structure": {"cell": {"a": 6.712}, "sites": [["Li", "4a", 0, 0, 0], ["Gd", "4c", 0.25, 0.25, 0.25], ["Au", "4b", 0.5, 0.5, 0.5], ["Al", "4d", 0.75, 0.75, 0.75]], "relaxed_in": "r²SCAN", "starting_structure": "a calculated one from the Alexandria database"}, "ground_state": {"method": "r²SCAN", "program": "dft", "energy_above_hull_meV_per_atom": 11, "magnetic_order": "antiferromagnetic"}, "notes_on_the_results": {"notes": ["In this calculation it is an insulator, with a gap of 0.42 eV. That is judged on a k-mesh, between whose points so narrow a gap may close.", "All of one atom's couplings add up to: Gd +8.96 meV. In such a sum each counts as positive where it favours this order. The model fades them out between 7 and 14 Å, and each sum is of the faded ones, though the chief couplings are given whole. In the model, parallel spins lie 25 meV per spin above this order, with the structure held.", "In the model this order is stable against every small turn, so no spiral, canting or other order lies lower.", "Couplings that oppose this order cancel 66% of those that favour it. The Monte Carlo's figure is sensitive to errors in that share.", "The magnons are from linear spin-wave theory without anisotropy. The lowest branch's long waves travel at up to 1.0 km/s. Another branch, with little or no gap, reaches 2.6 km/s, by the same theory in our own scripts. The second is taken as the magnons' speed.", "In our tests this response put near neighbours' couplings up to about 4 meV too far in favour of the order that it started from. With couplings as weak as these, that can decide whether the order is stable, and raise its temperature and its magnons' energies and speeds."]}, "run_times": {"this_property": ["r²SCAN single point (16 atoms, 75 k-points, spin-polarised, light settings): 29 s on 4 vCPUs (Intel Xeon).", "r²SCAN single point with exchange couplings (16 atoms, 5×5×5 k-mesh, spin-polarised): 5.2 min on 16 vCPUs (Intel Xeon).", "UppASD, classical Heisenberg Monte Carlo temperature scan with the model's ground state and spin waves (4 spins and 280 couplings per cell, supercells of some thousands of spins): 30 s on 16 vCPUs (AMD EPYC).", "Together these used 93 vCPU-minutes."]}}